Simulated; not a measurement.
{"formula": "La2PdGa3Ge4", "space_group": "P-4m2", "property": "relaxed structure and formation energy", "method": {"name": "r²SCAN", "program": "dft", "known_error": "On alloys and other crystals with few anions or none in our tests, it missed measured formation enthalpies by 0.05 eV per atom and volumes by 1.5% on average. Its competing phases and elements may have used any of our builds. Put on one zero, their energies agreed within 0.13 meV per atom in nine of ten, but about one magnetic run in fifty ended in another state."}, "notes": ["A learned potential took the relaxation's first steps, and DFT finished it. No distortion of lower symmetry was looked for, except any that an order of spins or orbitals brings, so the crystal may be unstable against one.", "The hull is built from a list of measured and predicted phases of these elements, in the same method. Most of those were relaxed by a learned potential and then loosely by DFT, which in a few left the potential's cell as it was.", "In our tests the cohesive energies of 22 transition metals missed by 0.4 eV per atom on average, and a compound carries its elements' errors in proportion.", "The states at the Fermi level are averaged over about 0.1 eV.", "A label such as Ga1 counts that element's sites, in the structure's order.", "Our list of phases has no other structure of this formula, so none was compared."], "values": {"formation_energy_eV_per_atom": -0.541, "energy_above_hull_meV_per_atom": 108, "cohesive_energy_eV_per_atom": 4.14, "band_gap_eV": 0.0, "states_at_fermi_level_per_eV_per_atom": 0.29, "unenhanced_sommerfeld_coefficient_mJ_per_K2_per_mol_of_atoms": 0.68, "density_g_per_cm3": 7.13, "volume_Å3_per_atom": 20.6, "magnetic_order": "none", "dimensions_of_bonding": 3, "is_polar": false, "nearest_neighbours_Å": {"Ga–Ge": 2.47, "Pd–Ge": 2.6, "La–Pd": 3.29}, "neighbours": {"La": "2 Pd at 3.29 Å, 7 Ga (2 at 3.29, 4 at 3.53 and 1 at 3.64 Å) and 9 Ge (4 at 3.39, 4 at 3.46 and 1 at 3.54 Å)", "Pd": "4 Ge at 2.60 Å, 4 Ga at 3.27 Å and 4 La at 3.29 Å", "Ga1": "4 Ge at 2.60 Å, 4 Pd at 3.27 Å and 4 La at 3.29 Å", "Ga2": "5 Ge (1 at 2.47 and 4 at 2.58 Å) and 5 La (4 at 3.53 and 1 at 3.64 Å)", "Ge1 and Ge2": "4 Ga at 2.58 Å, 4 Ge at 3.27 Å and 4 La at 3.39 Å", "Ge3": "3 Ga (1 at 2.47 and 2 at 2.60 Å), 2 Pd at 2.60 Å and 5 La (4 at 3.46 and 1 at 3.54 Å)"}, "shortest_distances_of_other_pairs_Å": {"Ga–Ga": 4.0}, "lowest_mixture_of_other_formulas": [{"formula": "LaGaGe", "space_group": "P3m1", "share_of_atoms": 0.3, "formation_energy_eV_per_atom": -0.86, "structure_is_from": "Alexandria"}, {"formula": "LaPdGa6", "space_group": "P4/mmm", "share_of_atoms": 0.267, "formation_energy_eV_per_atom": -0.581, "structure_is_from": "the Materials Project"}, {"formula": "LaPdGe2", "space_group": "Cmcm", "share_of_atoms": 0.267, "formation_energy_eV_per_atom": -0.885, "structure_is_by_analogy": true}, {"formula": "Ge", "share_of_atoms": 0.167}], "energy_above_that_mixture_meV_per_atom": 108}, "structure": {"cell": {"a": 4.62, "c": 9.65}, "sites": [["La", "2g", 0, 0.5, 0.2426], ["Pd", "1a", 0, 0, 0], ["Ga", "1b", 0.5, 0.5, 0], ["Ga", "2g", 0, 0.5, 0.6193], ["Ge", "1c", 0.5, 0.5, 0.5], ["Ge", "1d", 0, 0, 0.5], ["Ge", "2g", 0, 0.5, 0.8757]], "relaxed_in": "r²SCAN", "before_relaxation": {"source": "a calculated one from the Alexandria database", "space_group": "P-4m2", "cell": {"a": 4.65, "c": 9.71}, "sites": [["La", "2g", 0, 0.5, 0.244], ["Pd", "1a", 0, 0, 0], ["Ga", "1b", 0.5, 0.5, 0], ["Ga", "2g", 0, 0.5, 0.6189], ["Ge", "1c", 0.5, 0.5, 0.5], ["Ge", "1d", 0, 0, 0.5], ["Ge", "2g", 0, 0.5, 0.8761]]}}, "notes_on_the_results": {"notes": ["The formation energy is relative to double hcp La, fcc Pd (ferromagnetic in r²SCAN, unlike the real metal; the moments lower that metal by about 10 meV per Pd atom), α-Ga and diamond Ge.", "No lower state came from starting with parallel or opposed spins."]}, "run_times": {"relaxation_and_ground_state": ["The learned potential PET-MAD, first guess at the structure, which DFT may not use (10 atoms): 15 s on 4 vCPUs (AMD EPYC).", "r²SCAN single point, 8 runs (10 atoms): from 22 s (192 k-points, light settings) to 75 s (192 k-points, spin-polarised, light settings) on 4 vCPUs (Intel Xeon), summing to 5.5 min.", "r²SCAN single point, 4 runs (20 atoms, spin-polarised, light settings): from 14 s (98 k-points) to 40 s (96 k-points) on 16 vCPUs, summing to 1.9 min.", "r²SCAN relaxation, 2 runs (10 atoms): 11 s (192 k-points, 6 steps) and 11 s (432 k-points, 5 steps) on 16 vCPUs (AMD EPYC).", "r²SCAN single point with band energies (10 atoms, 216 k-points, bands at 121 k-points): 21 s on 16 vCPUs (Intel Xeon).", "Together these used 64 vCPU-minutes."]}}